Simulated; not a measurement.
{"formula": "YSc3O6", "space_group": "Ia-3", "property": "point defect", "of": {"defect": "interstitial Sc"}, "method": {"name": "DD-RSH-CAM supercell at one k-point, with the atoms relaxed from where r²SCAN left them after a search in PBEsol, and corrected for its size", "program": "VASP 6.6.1, with our DFT code for the band gap and the permittivities, and pydefect 0.10.1 for the correction", "known_error": "This sort of defect wasn't checked systematically, but donors' levels deeper than 0.1 eV were 0.4 eV from measured ones on average, and anion vacancies' 0.2 eV; those tests had no relaxation in the hybrid."}, "notes": ["Where Sc has a partly filled d or f shell, its levels are less sure, since its starting structures and spins come from semilocal functionals, and a hybrid too can misplace such a shell.", "Each charge's spin was chosen at a k-point that splits degenerate levels, and in PBEsol unless another came close there, so a higher one may be the true one. Only its likeliest places were calculated, so a lower one may have been missed. Only the nearest neighbours are listed, so longer bonds may be left out.", "The remaining notes are on the crystal's structure and ground state.", "The gap in r²SCAN is typically 20 to 30% too narrow, by our tests."], "caution": "Some of these results are doubtful; see the notes after them.", "structure": {"cell": {"a": 10.032}, "sites": [["Y", "8a", 0, 0, 0], ["Sc", "24d", 0.2804, 0, 0.25], ["O", "48e", 0.1022, 0.1484, 0.6318]], "relaxed_in": "r²SCAN", "starting_structure": "an ordered model of a disordered alloy, made by putting other elements into a structure from the Materials Project or the Crystallography Open Database and relaxing it with the learned potential PET-OMat"}, "values": {"host_band_gap_eV": 7.06, "stable_charges": [3, 2, 1, 0, -1], "transition_levels": [{"charges": "+3/+2", "above_valence_band_eV": 5.43, "below_conduction_band_eV": 1.64}, {"charges": "+2/+1", "above_valence_band_eV": 5.7, "below_conduction_band_eV": 1.36}, {"charges": "+1/0", "above_valence_band_eV": 6.53, "below_conduction_band_eV": 0.54}, {"charges": "0/-1", "above_valence_band_eV": 6.75, "below_conduction_band_eV": 0.31}], "capture_of_a_carrier": {"charge_before": 2, "captures": "hole", "zero_phonon_line_eV": 5.43, "relaxation_energy_eV": 0.85, "mean_phonon_energy_meV": 73, "huang_rhys_factor": 11.7, "classical_barrier_to_nonradiative_capture_eV": 6.2, "emission_peak_if_radiative_eV": 4.58, "emission_width_at_300_K_eV": 0.62}}, "ground_state": {"method": "r²SCAN", "program": "our DFT code", "energy_above_hull_meV_per_atom": 33, "magnetic_order": "none"}, "notes_on_the_results": {"notes": ["Charges from +3 to −1 were calculated, in a supercell of 80 atoms whose images lie 10.0 Å apart. There, at one mean-value k-point, away from Γ, VASP relaxed 18 defect structures with PBEsol, and then, with r²SCAN, the best at each charge that the defect held. A relaxation stops, often at its first step in the second functional, once it is predicted to gain under 4 meV more in the first or 8 meV in the second, and that gain is counted. One that runs out of steps may have up to 50 meV left. The size correction (after Kumagai and Oba) uses a static permittivity of 17.1.", "VASP then relaxed the perfect cell and five of the defect's structures in DD-RSH-CAM, on the same lattice. The perfect cell's atoms moved by up to 0.02 Å, which gained 0.10 eV, and the defect's structures were given the same moves beforehand. The valence-band top is the perfect cell's highest level, moved by r²SCAN's step from its k-point to the true top. The gap of 7.06 eV is DD-RSH-CAM's by our DFT code on r²SCAN's structure, plus the 0.07 eV by which relaxing widened it at the cell's k-point. DD-RSH-CAM's share of exact exchange falls from 100% at short range to 24% at long range, which is the inverse of the crystal's electronic permittivity, and is half way between at 0.3 Å.", "With r²SCAN, VASP also ran the states that are stable or nearly so in a larger supercell, of 160 atoms whose images lie 14.2 Å apart, but at a charge of −1, a filled level lies too near an empty one there to be sure that it holds its electrons. So they all keep the first cell's energies, of which that state's is less sure than usual.", "As the Fermi level rises through the gap, the defect's charge goes from +3 to +2, then +1, then 0, then −1. (+3/+2) lies 5.43 eV above the valence-band top and 1.64 eV below the conduction-band bottom. (+2/+1) lies 5.70 eV above the valence-band top and 1.36 eV below the conduction-band bottom. (+1/0) lies 6.53 eV above the valence-band top and 0.54 eV below the conduction-band bottom. (0/−1) lies 6.75 eV above the valence-band top and 0.31 eV below the conduction-band bottom.", "Counting from the valence-band top, the study from r²SCAN's energies, in HSE06's gap of 5.4 eV, has (+3/+2) at 4.07 eV; (+2/+1) at 4.27 eV; (+1/0) at 4.97 eV; (0/−1) at 5.19 eV. That puts (+3/+2) 1.34 eV, (+2/+1) 1.14 eV, (+1/0) 0.44 eV and (0/−1) 0.22 eV below HSE06's conduction-band bottom. Not all of that study's levels are settled.", "At a charge of +3, it has 6 O at 2.06 Å. At a charge of +2, with one unpaired electron and 46% of the atoms' spin on one Sc, it has 6 O at 2.10 Å. At a charge of +1, with two unpaired electrons and 40% of the atoms' spin on one Sc, it has 6 O at 2.13 Å. At a charge of 0, with one unpaired electron and 56% of the atoms' spin on three Sc, it has 6 O at 2.13 Å. At a charge of −1, it has 6 O at 2.13 Å.", "The defect's own relaxation in DD-RSH-CAM gained 0.03 eV at +3, 0.02 eV at +2, 0.01 eV at +1, 0.03 eV at 0 and 0.04 eV at −1.", "At a charge of +2 the defect can capture a hole from the valence-band top, which frees 5.43 eV. The atoms then move, by 1.5 amu^½ Å in mass-weighted distance, and give 0.85 eV to phonons, so the emission peaks at 4.58 eV. Of that relaxation, 0.33 eV is the correction for the cell's size, mostly for the ions' polarisation beyond it. The motion and its forces are only those within the cell. By the forces that set off that motion, the phonons' mean energy is 73 meV, and so the Huang–Rhys factor is 12. That makes the band 0.58 eV wide at half its height in the cold, and 0.62 eV at 300 K. The two states' parabolas cross 6.2 eV up, which is the classical barrier to capture without light. Any error in DD-RSH-CAM's gap passes into these energies. Stiff modes rule the phonons' mean energy, so the Huang–Rhys factor is a lower bound. This hybrid's light wasn't checked against measurement.", "The charge 0 is stable by only 0.11 eV, which is within this method's error, so it may not be stable at all. In our tests on nine oxides of Zn, Cd or main-group metals, DD-RSH-CAM's gap was always wider than the measured one, by 0.7 eV on average. So this gap may be too wide, and levels may lie nearer one edge or both than is given."]}, "run_times": {"this_property": ["Our DFT code, r²SCAN DFPT permittivity and Born charges with their ground state (40 atoms, 3×3×3 k-mesh, further k-points of its own for the field's response): 27 s on 16 vCPUs (AMD EPYC).", "Our DFT code, RPA@r²SCAN dielectric matrix at one q-point with its ground state (40 atoms, 1 k-point, 2,106 empty bands, 100 eV screening cutoff): 77 s on 16 vCPUs (AMD EPYC).", "Our DFT code, DD-RSH-CAM single point (40 atoms, 3×3×3 k-mesh): 69 s on 16 vCPUs (AMD EPYC).", "Our DFT code, DD-RSH-CAM's screened stand-in single point with band energies (40 atoms, 3×3×3 k-mesh, bands at 4 k-points): 5.2 min on 16 vCPUs (Intel Xeon).", "Our DFT code, r²SCAN single point (40 atoms, 3×3×3 k-mesh): 6 s on 16 vCPUs (AMD EPYC).", "Our DFT code, HSE06 single point with band energies (40 atoms, 3×3×3 k-mesh, bands at 4 k-points): 2.9 min on 16 vCPUs (AMD EPYC).", "Our DFT code, r²SCAN single point with band energies (40 atoms, 32 k-points, bands at 4 k-points): 40 s on 4 vCPUs (Intel Xeon Platinum 8259CL).", "Our DFT code, r²SCAN DFPT Γ-point phonons, permittivity and Born charges with their ground state (40 atoms, 3×3×3 k-mesh, further k-points of its own for the field's response): 1.7 min on 16 vCPUs (AMD EPYC).", "pydefect, finite-size charge corrections, 31 runs: 2 to 4 s each on 4 vCPUs, summing to 81 s.", "Its runs, timed or not, include those on the perfect crystal, and the semilocal search for the defect's structures."]}}